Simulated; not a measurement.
{"formula": "Tl2O", "space_group": "R-3m", "property": "band gap", "method": {"name": "HSE06, without phonons or spin–orbit coupling, but for the values that name the coupling", "program": "dft", "known_error": "In our tests on 150 semiconductors to which it gave 1 to 4 eV, HSE06 missed the measured gap by 0.3 eV on average, and was up to about 1 eV too narrow in ionic ones."}, "notes": ["HSE06's band edges were sought on its k-mesh, at points where the ground state's bands lie at or near their edges, and where its own levels pointed to a narrower gap. So a place that symmetry doesn't fix is usually taken from those bands, and is only rough.", "The change that spin–orbit coupling makes to the gap is from HSE06 made self-consistent with it.", "In our tests on 16 gaps under 4 eV, HSE06 with the coupling was 0.2 eV narrower than measured on average, and it can be 1 eV narrower in an ionic crystal.", "Coordinates of k are in the reciprocal axes of the conventional cell."], "structure": {"cell": {"a": 3.502, "c": 38.315}, "sites": [["Tl", "6c", 0, 0, 0.1225], ["Tl", "6c", 0, 0, 0.2897], ["O", "6c", 0, 0, 0.4165]], "relaxed_in": "r²SCAN+rVV10", "starting_structure": "a measured one from the Crystallography Open Database"}, "values": {"band_gap_eV": 1.0, "gap_type": "indirect", "valence_top_at": "near k = (0, 0.44, 1)", "conduction_bottom_at": "zone-boundary point k = (0.5, 0, 0.5)", "least_direct_gap_eV": 1.13, "least_direct_gap_at": "near k = (0, 0.45, 0.54)", "band_gap_with_spin_orbit_eV": 0.9, "least_direct_gap_with_spin_orbit_eV": 1.02}, "ground_state": {"method": "r²SCAN+rVV10", "program": "dft", "energy_above_hull_meV_per_atom": 0, "band_gap_eV": 0.79, "band_gap_with_spin_orbit_eV": 0.68, "magnetic_order": "none"}, "notes_on_the_results": {"notes": ["At their nearest, the two edges' k-points lie 0.28 Å⁻¹ apart."]}, "run_times": {"this_property": ["HSE06 single point with band energies, 2 runs (6 atoms): 7 s (25 k-points, bands at 5 k-points) and 14 s (128 k-points, bands at 4 k-points) on 16 vCPUs (AMD EPYC).", "HSE06+SOC single point with band energies (6 atoms, 25 k-points, bands at 5 k-points): 37 s on 16 vCPUs (AMD EPYC).", "Together these used 15 vCPU-minutes."]}}